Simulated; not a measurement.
{"formula": "LaBN2", "space_group": "P-1", "property": "effective masses", "method": {"name": "r²SCAN without spin–orbit coupling or phonons, as the bare bands' conductivity masses, averaged over each edge's carriers at 300 K", "program": "The DFT code and BoltzTraP2 26.3.1", "known_error": "In our tests against HSE06 with spin–orbit coupling, r²SCAN's mean masses were 8% off for the electrons of 12 semiconductors and 13% off for the holes of nine, which were mostly too light."}, "notes": ["A carrier's mass is the harmonic mean over directions.", "The distance to the next band is the least at one k-point, among the states within 0.1 eV of the edge.", "Coordinates of k are in the reciprocal axes of the conventional cell.", "The remaining notes are on the crystal's structure and ground state.", "The gap in r²SCAN is typically 20 to 30% too narrow, by our tests."], "values": {"electron_mass_mₑ": 1.6, "electron_masses_by_direction_mₑ": {"at 31° from a": 1.0, "at 9° from the normal to the ac plane": 1.5, "at 31° from c": 4.8}, "electron_density_of_states_mass_mₑ": 2.3, "effective_density_of_conduction_states_at_300_K_per_cm3": 8.6e+19, "conduction_bottom_at": "zone-boundary point k = (0.5, −0.5, 0.5)", "distance_to_the_next_conduction_band_eV": 0.32, "hole_mass_mₑ": 1.8, "hole_masses_by_direction_mₑ": {"at 14° from the normal to the ab plane": 1.2, "at 26° from b": 2.1, "at 26° from the normal to the bc plane": 2.8}, "hole_density_of_states_mass_mₑ": 2.7, "effective_density_of_valence_states_at_300_K_per_cm3": 1.1e+20, "valence_top_at": "near k = (−0.42, 0.11, 0.41)", "distance_to_the_next_valence_band_eV": 0.13}, "structure": {"cell": {"a": 6.613, "b": 6.929, "c": 7.817, "alpha": 105.96, "beta": 90.6, "gamma": 115.9}, "sites": [["La", "2i", 0.0332, 0.2826, 0.0782], ["La", "2i", 0.0394, 0.2852, 0.5627], ["La", "2i", 0.4437, 0.1631, 0.7979], ["B", "2i", 0.2342, 0.0809, 0.2743], ["B", "2i", 0.3984, 0.7095, 0.8269], ["B", "2i", 0.3987, 0.7216, 0.5144], ["N", "2i", 0.0124, 0.0169, 0.7516], ["N", "2i", 0.2625, 0.5909, 0.3402], ["N", "2i", 0.2665, 0.5547, 0.9211], ["N", "2i", 0.2723, 0.715, 0.671], ["N", "2i", 0.3535, 0.14, 0.4558], ["N", "2i", 0.356, 0.1315, 0.1217]], "relaxed_in": "r²SCAN", "starting_structure": "a measured one from the Crystallography Open Database"}, "ground_state": {"method": "r²SCAN", "program": "dft", "energy_above_hull_meV_per_atom": 0, "magnetic_order": "none"}, "notes_on_the_results": {"notes": ["The remaining notes are on the crystal's structure and ground state.", "An estimate puts this formula's other structure higher. It rests on a stored DFT result in the DFT code's r²SCAN+rVV10, shifted by a fit to the scale of the DFT code's r²SCAN. Only the shift depends on a structure that a learned potential relaxed."]}, "run_times": {"this_property": ["r²SCAN single point with band energies, 6 runs (24 atoms, 48 k-points): from 12 s (bands at 1 k-point) to 53 s (bands at 320 k-points) on 16 vCPUs, summing to 3.6 min.", "BoltzTraP2, band interpolation and Boltzmann transport (24 atoms, 7 bands, 607 irreducible k-points): 5 s on 4 vCPUs (AMD EPYC).", "Together these used 58 vCPU-minutes."]}}